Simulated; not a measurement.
{"formula": "LuNi5", "space_group": "P6/mmm", "property": "electric field gradients and quadrupole couplings", "method": {"name": "r²SCAN", "program": "our DFT code", "known_error": "In our tests on 74 crystals, none a known magnet or with a U, 83 quadrupole couplings lay typically 10% from the measured ones, but small ones can be far off, and in four salts with nearly degenerate d orbitals Fe's Mössbauer splittings were mostly 1.6 to 3 times too large."}, "notes": ["The gradients are for atoms at rest. Vzz is the tensor's principal value of largest size. A coupling is the size of eQVzz/h, for the isotope's tabulated quadrupole moment Q (Stone, IAEA, INDC(NDS)-0833, 2021). A site's number counts its element's sites in the structure's order.", "Spin–orbit coupling is left out, which can move the gradients at and beside Lu. In our tests it moved some heavy elements' by next to nothing, and Bi's in Bi₂Se₃ by over half.", "The gradients are those of the magnetic state, whose order, uneven filling of the orbitals or slight distortion can give a site a gradient or an asymmetry that the structure's symmetry forbids. Where it makes a site's atoms differ, the largest is given. An NQR line leaves out the hyperfine field of that order, which would split it.", "The remaining notes are on the crystal's structure and ground state.", "r²SCAN can give a metal moments that are too large, or that the real one lacks, and can choose the wrong order."], "caution": "Some of these results are doubtful; see the notes after them.", "values": {"sites": {"Lu": {"Vzz_1e21_V_per_m2": 17.1, "asymmetry": 0.0, "Vzz_axis": "along c", "isotope": "175Lu", "quadrupole_coupling_size_MHz": 1442, "highest_NQR_line_MHz": 309}, "Ni1": {"Vzz_1e21_V_per_m2": 0.9, "asymmetry": 0.0, "isotope": "61Ni", "quadrupole_coupling_size_MHz": 3.54, "highest_NQR_line_MHz": 1.77}, "Ni2": {"Vzz_1e21_V_per_m2": 1.3, "asymmetry": 0.8, "isotope": "61Ni", "quadrupole_coupling_size_MHz": 5.09, "highest_NQR_line_MHz": 2.8}}}, "structure": {"cell": {"a": 4.784, "c": 3.908}, "sites": [["Lu", "1a", 0, 0, 0], ["Ni", "2c", "1/3", "2/3", 0], ["Ni", "3g", 0.5, 0, 0.5]], "relaxed_in": "r²SCAN", "starting_structure": "a measured one from the Crystallography Open Database"}, "ground_state": {"method": "r²SCAN", "program": "our DFT code", "energy_above_hull_meV_per_atom": 0, "magnetic_order": "ferromagnetic"}, "notes_on_the_results": {"notes": ["The gradient at Ni1 and Ni2 is less sure than the known error says. In our repeats of gradients over 0.3 × 10²¹ V/m² that passed our other checks, our DFT code's and VASP's sizes differed by over a quarter at 17 of 48 sites of Ni and 12 of 44 of Ir, against 4% of all others.", "At Ni1 and Ni2, a coarser mesh of k-points may change the gradient by up to a quarter, or by 0.04 × 10²¹ V/m² where it is small."]}, "run_times": {"this_property": ["Our DFT code, r²SCAN single point with electric field gradients (6 atoms, 6,069 k-points, spin-polarised): 33 s on 16 vCPUs (AMD EPYC).", "Our DFT code, r²SCAN single point with electric field gradients (6 atoms, 2,704 k-points, spin-polarised): 85 s on 4 vCPUs (AMD EPYC).", "Together these used 14 vCPU-minutes."]}}